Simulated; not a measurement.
{"formula": "Fe3Co4Ge", "space_group": "P4/mmm", "property": "electric field gradients and quadrupole couplings", "method": {"name": "r²SCAN", "program": "dft", "known_error": "In our tests on 74 crystals, none a known magnet or with a U, 83 quadrupole couplings lay typically 10% from the measured ones, but small ones can be far off, and in four salts with nearly degenerate d orbitals Fe's Mössbauer splittings were mostly 1.6 to 3 times too large."}, "notes": ["The gradients are for atoms at rest. Vzz is the tensor's principal value of largest size. A coupling is the size of eQVzz/h, for the isotope's tabulated quadrupole moment Q (Stone, IAEA, INDC(NDS)-0833, 2021). A site's number counts its element's sites in the structure's order.", "The gradients are those of the magnetic state, whose order, uneven filling of the orbitals or slight distortion can give a site a gradient or an asymmetry that the structure's symmetry forbids. Where it makes a site's atoms differ, the largest is given. An NQR line leaves out the hyperfine field of that order, which would split it.", "The remaining notes are on the crystal's structure and ground state.", "r²SCAN puts the magnetic metals Cr, Fe and Co too low in energy beside many of their compounds, so one that has been made can seem unstable, most of all where that element is among its competing phases.", "r²SCAN can give a metal moments that are too large, or that the real one lacks, and can choose the wrong order."], "caution": "Some of these results are doubtful; see the notes after them.", "values": {"sites": {"Fe1": {"Vzz_1e21_V_per_m2": -0.38, "asymmetry": 0.0}, "Fe2": {"Vzz_1e21_V_per_m2": -3.11, "asymmetry": 0.0}, "Fe3": {"Vzz_1e21_V_per_m2": 3.56, "asymmetry": 0.0}, "Co": {"Vzz_1e21_V_per_m2": 0.55, "asymmetry": 0.69, "Vzz_axis": "at right angles to c", "isotope": "59Co", "quadrupole_coupling_size_MHz": 5.56, "highest_NQR_line_MHz": 1.13}, "Ge": {"Vzz_1e21_V_per_m2": 0.77, "asymmetry": 0.0, "isotope": "73Ge", "quadrupole_coupling_size_MHz": 3.65, "highest_NQR_line_MHz": 0.608}}}, "structure": {"cell": {"a": 4.029, "c": 5.691}, "sites": [["Fe", "1a", 0, 0, 0], ["Fe", "1b", 0, 0, 0.5], ["Fe", "1c", 0.5, 0.5, 0], ["Co", "4i", 0, 0.5, 0.2458], ["Ge", "1d", 0.5, 0.5, 0.5]], "relaxed_in": "r²SCAN", "starting_structure": "a calculated one from the Alexandria database"}, "ground_state": {"method": "r²SCAN", "program": "dft", "energy_above_hull_meV_per_atom": 6, "magnetic_order": "ferromagnetic"}, "notes_on_the_results": {"notes": ["By Löwdin's projections, Co's d orbitals hold 7.84 electrons, and dxy + dx²−y² − (dxz + dyz)/2 − dz² is −0.02, with z along the axis of Vzz. These counts move charge from anions to cations, so they compare only between sites with like neighbours, and to about 0.03 electron. A positive imbalance makes Vzz more positive, but uneven p orbitals, which aren't counted, often outweigh it.", "At Fe1, Fe2, Fe3 and Ge, a coarser mesh of k-points may change the gradient by up to a quarter, or by 0.04 × 10²¹ V/m² where it is small."]}, "run_times": {"this_property": ["r²SCAN single point with electric field gradients, 2 runs (8 atoms, spin-polarised): 36 s (1,936 k-points) and 58 s (4,000 k-points) on 16 vCPUs (AMD EPYC).", "r²SCAN single point (8 atoms, 864 k-points, spin-polarised): 67 s on 4 vCPUs (AMD EPYC).", "Together these used 30 vCPU-minutes."]}}